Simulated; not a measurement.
{"material": "amorphous Y₀.₉La₀.₁O₁.₅ on GaN", "family": "amorphous insulators on GaN and silicon carbide", "design": {"channel": "GaN", "host": "Y", "guest": "La", "share": 0.1, "nitrogen": 0}, "what": "one cell of amorphous Y₀.₉La₀.₁O₁.₅", "formula": "La4Y36O60", "method": "Quenched from the melt with the learned potential PET-MAD, which also gave the vibrations, and relaxed with its cell in r²SCAN (our DFT code). The gap with vibrations is from one snapshot, so its difference from the gap at rest is noisy. A gap is at Γ. It passes over one filled level for every 20 anions, and up to as many empty ones that are spread over fewer than ten atoms. The optical permittivity is from r²SCAN in VASP.", "check_against_measurements": {"summary": "Barriers for holes were compared with 18 photoemission values from three groups, mostly of simple oxides on GaN. A change of insulator within one group's values was 0.63 eV off, against 1.03 eV for predicting no change, but among the metal oxides alone it was hardly better than predicting no change. Barriers for electrons failed the same check (1.6 eV off, no better than no change), and oxynitrides, the interface's own dipole and the other properties are unchecked.", "properties": {"barrier for holes": {"bar": "missed, with an error in a change of 0.63 eV, where 0.5 was allowed and predicting no change gives 1.03", "least_change_taken_as_resolved": "0.65 eV"}}, "failed": {"barrier for electrons": "an error in a change of 1.63 eV, against a bar of 0.50 and 1.60 for predicting no change"}}, "known_limit": "Against 12 measured cases on GaN and SiC, ten of this method's conduction edges were within about 0.8 eV, as often high as low. MgO's was about 3 eV too low, and that of an oxide of Al and Ti 1.5 eV too high. So a change in the barrier for electrons between insulators was no better than predicting none.", "caveats": ["By our own rule, a cell is partly crystallised if its cations' strongest Bragg peak is over half a perfect crystal's. Glassy ones have 0.15 to 0.4 of it, and some lie between.", "The hybrid's gaps of these glasses can miss those of real films by about 2 eV either way. Silica's is 9.9 eV against a measured 8.9 (Afanas'ev and Stesmans, 2000), and MgO's barriers on GaN are 2.3 eV for holes and 0.1 for electrons, against a measured 1.2 and 2.8 (Supardan and colleagues, 2019)."], "quench_ps": 13.8, "partly_crystallised": false, "density_g_cm3": 4.997, "optical_permittivity_zz": 3.781, "gap_ev": {"r2scan": 3.96, "hse06": 4.944, "dielectric_dependent_pbe0": 5.808, "dielectric_dependent_pbe0_with_vibrations": 5.568}, "cations": {"La": {"anions_around": 6.75, "median_bond_angstrom": 2.439}, "Y": {"anions_around": 6.0, "median_bond_angstrom": 2.281}}, "largest_force_left_ev_angstrom": 0.041, "structure_from_learned_potential": {"lattice_angstrom": [[11.627, 0.0, 0.0], [0.0, 11.627, 0.0], [0.0, 0.0, 11.627]], "sites_fractional": [["La", 0.3092, 0.311, 0.6605], ["O", 0.8574, 0.4323, 0.7145], ["O", 0.3043, 0.6973, 0.8723], ["Y", 0.4052, 0.578, 0.9874], ["Y", 0.1363, 0.4608, 0.2015], ["Y", 0.3499, 0.5652, 0.4779], ["Y", 0.0764, 0.6407, 0.4614], ["Y", 0.946, 0.9806, 0.9872], ["O", 0.0418, 0.3134, 0.3101], ["O", 0.3521, 0.7083, 0.1185], ["O", 0.8098, 0.0918, 0.0684], ["Y", 0.4859, 0.0524, 0.6574], ["O", 0.1775, 0.5057, 0.5716], ["Y", 0.2468, 0.8676, 0.5828], ["O", 0.93, 0.9526, 0.6772], ["Y", 0.7447, 0.9653, 0.7125], ["Y", 0.2379, 0.0471, 0.1523], ["O", 0.7601, 0.9096, 0.5155], ["Y", 0.6443, 0.1149, 0.1951], ["Y", 0.5638, 0.6058, 0.2807], ["O", 0.851, 0.7191, 0.6437], ["O", 0.5831, 0.8731, 0.6658], ["Y", 0.7186, 0.1736, 0.9341], ["O", 0.541, 0.7398, 0.9331], ["Y", 0.7188, 0.7642, 0.0037], ["Y", 0.2876, 0.7756, 0.2892], ["O", 0.9412, 0.7387, 0.3542], ["O", 0.9588, 0.015, 0.4062], ["Y", 0.8336, 0.3763, 0.3668], ["Y", 0.9318, 0.8522, 0.5193], ["La", 0.1624, 0.7382, 0.0147], ["O", 0.5059, 0.2184, 0.2913], ["Y", 0.775, 0.0802, 0.4403], ["O", 0.6695, 0.1167, 0.5918], ["Y", 0.011, 0.8984, 0.2597], ["Y", 0.438, 0.3491, 0.168], ["O", 0.701, 0.3892, 0.5208], ["Y", 0.8923, 0.6463, 0.1907], ["O", 0.4289, 0.1925, 0.5388], ["O", 0.0832, 0.8807, 0.899], ["Y", 0.0207, 0.3963, 0.6122], ["O", 0.5849, 0.2577, 0.058], ["O", 0.152, 0.828, 0.4174], ["O", 0.5793, 0.1131, 0.8156], ["O", 0.1046, 0.3984, 0.786], ["Y", 0.9715, 0.7807, 0.7752], ["Y", 0.4508, 0.7749, 0.7668], ["O", 0.3231, 0.2131, 0.0763], ["O", 0.8796, 0.4541, 0.2015], ["O", 0.6663, 0.4371, 0.2884], ["O", 0.29, 0.4513, 0.0878], ["O", 0.6635, 0.6606, 0.4432], ["Y", 0.7094, 0.4322, 0.0995], ["O", 0.383, 0.9414, 0.238], ["O", 0.1567, 0.0113, 0.6604], ["Y", 0.4151, 0.0732, 0.3779], ["Y", 0.4737, 0.8585, 0.0912], ["O", 0.2064, 0.5921, 0.3392], ["O", 0.3209, 0.1841, 0.8241], ["O", 0.3337, 0.976, 0.9958], ["O", 0.7935, 0.5951, 0.0226], ["O", 0.0578, 0.6088, 0.1282], ["O", 0.1663, 0.8644, 0.1705], ["O", 0.1284, 0.2429, 0.5854], ["O", 0.4323, 0.46, 0.3321], ["O", 0.3285, 0.4571, 0.8423], ["Y", 0.2185, 0.0101, 0.8411], ["O", 0.4398, 0.7112, 0.3841], ["Y", 0.4509, 0.125, 0.9599], ["La", 0.9444, 0.2362, 0.1362], ["O", 0.0697, 0.3632, 0.0433], ["Y", 0.0095, 0.1204, 0.7058], ["O", 0.4351, 0.4326, 0.5729], ["Y", 0.5346, 0.3423, 0.441], ["O", 0.8268, 0.1414, 0.7825], ["O", 0.0428, 0.0584, 0.1465], ["O", 0.5358, 0.5038, 0.0984], ["Y", 0.2244, 0.3271, 0.9411], ["O", 0.8164, 0.3274, 0.9831], ["O", 0.2355, 0.1142, 0.3314], ["Y", 0.7568, 0.2735, 0.6582], ["O", 0.816, 0.8737, 0.8758], ["O", 0.9047, 0.8276, 0.1113], ["O", 0.3402, 0.6936, 0.6306], ["O", 0.617, 0.0072, 0.3504], ["Y", 0.5862, 0.8388, 0.4669], ["O", 0.056, 0.6339, 0.8591], ["O", 0.4154, 0.9389, 0.5066], ["La", 0.9482, 0.4673, 0.9061], ["O", 0.9289, 0.5101, 0.4797], ["O", 0.0924, 0.7439, 0.6287], ["Y", 0.0833, 0.1675, 0.4183], ["O", 0.79, 0.2044, 0.291], ["O", 0.6265, 0.7537, 0.1696], ["O", 0.5777, 0.0115, 0.0507], ["Y", 0.7714, 0.5732, 0.568], ["O", 0.0645, 0.119, 0.8859], ["O", 0.8988, 0.2335, 0.543], ["Y", 0.21, 0.5878, 0.7484], ["O", 0.3616, 0.9308, 0.7435]]}, "structure_after_r2scan": {"lattice_angstrom": [[11.746, -0.531, -0.072], [-0.531, 11.444, -0.035], [-0.072, -0.035, 11.684]], "sites_fractional": [["La", 0.3071, 0.3012, 0.6619], ["O", 0.8522, 0.4294, 0.7202], ["O", 0.3042, 0.6912, 0.8737], ["Y", 0.4048, 0.5757, 0.9872], ["Y", 0.1511, 0.4645, 0.1964], ["Y", 0.342, 0.5686, 0.4757], ["Y", 0.0758, 0.6425, 0.4566], ["Y", 0.9535, 0.9824, 0.9879], ["O", 0.0654, 0.3162, 0.3039], ["O", 0.3485, 0.7082, 0.1151], ["O", 0.8185, 0.079, 0.0716], ["Y", 0.4992, 0.0556, 0.6579], ["O", 0.1649, 0.5115, 0.5669], ["Y", 0.2449, 0.8725, 0.5849], ["O", 0.9407, 0.9519, 0.6728], ["Y", 0.7574, 0.9396, 0.7072], ["Y", 0.2477, 0.0482, 0.1493], ["O", 0.7623, 0.9021, 0.5093], ["Y", 0.6333, 0.1149, 0.2021], ["Y", 0.5619, 0.6118, 0.2799], ["O", 0.8285, 0.7303, 0.654], ["O", 0.5809, 0.8691, 0.6673], ["Y", 0.7235, 0.1556, 0.9388], ["O", 0.5408, 0.7405, 0.9315], ["Y", 0.7207, 0.7608, 0.0115], ["Y", 0.293, 0.78, 0.286], ["O", 0.9465, 0.7358, 0.3497], ["O", 0.9629, 0.0165, 0.4033], ["Y", 0.8128, 0.3807, 0.3739], ["Y", 0.9298, 0.8498, 0.5144], ["La", 0.169, 0.7443, 0.0069], ["O", 0.5057, 0.2209, 0.2961], ["Y", 0.7817, 0.0804, 0.4443], ["O", 0.6765, 0.0935, 0.5975], ["Y", 0.0188, 0.9019, 0.2576], ["Y", 0.4373, 0.3487, 0.1713], ["O", 0.6899, 0.3794, 0.5317], ["Y", 0.908, 0.6386, 0.1824], ["O", 0.4368, 0.1939, 0.5443], ["O", 0.0828, 0.8835, 0.8973], ["Y", 0.0071, 0.3939, 0.6087], ["O", 0.5829, 0.2591, 0.0694], ["O", 0.1664, 0.8299, 0.4148], ["O", 0.5842, 0.1691, 0.8052], ["O", 0.0926, 0.386, 0.7827], ["Y", 0.9711, 0.7765, 0.7728], ["Y", 0.4452, 0.7762, 0.7673], ["O", 0.3268, 0.2127, 0.0695], ["O", 0.8747, 0.4466, 0.209], ["O", 0.6574, 0.4421, 0.2932], ["O", 0.2943, 0.4429, 0.0852], ["O", 0.6502, 0.6519, 0.4541], ["Y", 0.7047, 0.4265, 0.1034], ["O", 0.3962, 0.952, 0.2284], ["O", 0.169, 0.0244, 0.6596], ["Y", 0.4177, 0.0704, 0.383], ["Y", 0.4757, 0.8627, 0.0794], ["O", 0.2056, 0.5972, 0.3363], ["O", 0.3246, 0.1902, 0.8271], ["O", 0.3362, 0.976, 0.9923], ["O", 0.7907, 0.5932, 0.0308], ["O", 0.0644, 0.6018, 0.1135], ["O", 0.1698, 0.863, 0.1715], ["O", 0.1212, 0.2471, 0.579], ["O", 0.422, 0.4618, 0.3305], ["O", 0.3203, 0.4519, 0.8393], ["Y", 0.2245, 0.0133, 0.8382], ["O", 0.4411, 0.715, 0.3792], ["Y", 0.456, 0.1425, 0.9544], ["La", 0.9412, 0.2366, 0.1482], ["O", 0.0672, 0.3598, 0.0416], ["Y", 0.0168, 0.126, 0.7088], ["O", 0.4228, 0.4399, 0.5726], ["Y", 0.5241, 0.353, 0.4451], ["O", 0.832, 0.1281, 0.7886], ["O", 0.0538, 0.0622, 0.1464], ["O", 0.5373, 0.5066, 0.0987], ["Y", 0.2132, 0.3124, 0.9402], ["O", 0.8121, 0.3206, 0.9932], ["O", 0.2438, 0.1084, 0.3323], ["Y", 0.7427, 0.2612, 0.6736], ["O", 0.8213, 0.8663, 0.8779], ["O", 0.9101, 0.825, 0.1112], ["O", 0.3289, 0.6973, 0.6294], ["O", 0.6133, 0.0095, 0.3581], ["Y", 0.5803, 0.838, 0.4713], ["O", 0.0574, 0.631, 0.8478], ["O", 0.4171, 0.9362, 0.5107], ["La", 0.9492, 0.4575, 0.9076], ["O", 0.9161, 0.5153, 0.4869], ["O", 0.0738, 0.7528, 0.6166], ["Y", 0.0975, 0.1702, 0.4099], ["O", 0.7839, 0.205, 0.293], ["O", 0.6181, 0.768, 0.167], ["O", 0.5829, 0.0245, 0.0308], ["Y", 0.7607, 0.5698, 0.576], ["O", 0.0839, 0.1283, 0.8859], ["O", 0.8847, 0.2368, 0.5458], ["Y", 0.2071, 0.5741, 0.7498], ["O", 0.3674, 0.9356, 0.7477]]}, "run_times": ["r²SCAN and HSE06 on the channel's crystal in our DFT code (4 atoms): 11 s on 16 vCPUs (Intel Xeon).", "melt, quench and vibrations of the glass with PET-MAD, 6 runs (100 atoms): 885 to 1,551 s each on 4 vCPUs (AMD EPYC, Intel Xeon).", "r²SCAN relaxation of the glass in our DFT code, 6 runs (100 atoms): 104 to 495 s each on 16 vCPUs (AMD EPYC, Intel Xeon).", "levels of the glass in our DFT code, once with HSE06 and twice with dielectric-dependent PBE0, 6 runs (100 atoms): 211 to 516 s each on 16 vCPUs (AMD EPYC, Intel Xeon).", "melt and quench of the insulator on the channel with PET-MAD, 10 runs (277 atoms): 616 to 2,309 s each on 16 vCPUs (AMD EPYC, Intel Xeon).", "r²SCAN relaxation of the stack in our DFT code, 10 runs (367 atoms): 325 to 949 s each on 16 vCPUs (AMD EPYC, Intel Xeon)."]}